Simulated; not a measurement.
{"formula": "MgSn4", "space_group": "P2_1/c", "property": "optical response and colour of a metal", "method": {"name": "r²SCAN", "program": "dft", "known_error": "In our tests on 21 metals, its reflectance near 633 nm missed the measured one by 4 percentage points in the median, but by 19 to 28 in copper, TiN and AuAl₂, and in an earlier test by 38 in VN."}, "notes": ["The spectrum is that of independent particles, without local fields or spin–orbit coupling. The free electrons' damping isn't calculated, but taken as 0.1 eV. The transitions between bands are smeared by 0.1 eV, and their lifetimes, which would smooth peaks and dips, are left out.", "A reflectance is a flat surface's at normal incidence, and the colour is that of its mirror reflection in daylight. They and ε are means over polarisations. The film is free-standing and has that mean ε, and the sunlight is AM1.5G. The sphere is far smaller than the wavelength, and a value for a range is a mean over photon energy.", "The lowest plasmon is taken as the first energy at which ε₁ rises through zero with an ε₂ under 2, or under 5 if that zero is sharp. The strongest peak of energy loss can lie far higher. Over 8 eV ε₁ often grazes zero, so the plasmon can be many eV wide, and another zero could have counted. Its energy hasn't been tested against measurement.", "The remaining notes are on the crystal's structure and ground state.", "r²SCAN puts grey tin, the reference for Sn, about 0.1 eV per atom too far below white tin, the metal (against the real difference in Mehl et al., arXiv:2010.07168). So a metal's formation energy can be about 0.1 eV too high for each Sn atom, as our fit to measured intermetallics also finds, with a wide scatter. That changes its energy above the hull only where elemental Sn is a competing phase."], "values": {"unscreened_plasma_energy_of_free_electrons_eV": 4.53, "least_unscreened_plasma_energy_over_polarisations_eV": 3.13, "polarisation_of_plasmon_and_onset": "in the direction in which the crystal conducts best", "lowest_plasmon_eV": 13.06, "interband_onset_eV": null, "reflectance_percent": {"450 nm": 65, "550 nm": 69, "633 nm": 67, "650 nm": 67}, "permittivity_at_633_nm": {"ε1": -7.3, "ε2": 27}, "interband_ε2": {"0.5 eV": 96, "0.75 eV": 88, "1 eV": 49, "1.25 eV": 34, "1.5 eV": 28, "2 eV": 27, "3 eV": 14, "5 eV": 4.6}, "plasmonic_quality_−ε1/ε2_at_633_nm": 0.27, "colour_CIELAB": {"L*": 86, "a*": -2, "b*": 2, "C*": 3}, "sunlight_absorbed_by_an_opaque_piece_percent": 31, "daylight_through_a_10_nm_film_percent": 16, "width_of_hyperbolic_range_eV": 0.0, "absorption_of_a_small_sphere_in_water_um2_per_um3": {"400 to 700 nm": 12, "700 to 1350 nm": 3.0}, "mean_interband_ε2_from_800_to_2500_nm": 57}, "structure": {"cell": {"a": 5.891, "b": 4.486, "c": 11.078, "beta": 102.75}, "sites": [["Mg", "2a", 0, 0, 0], ["Sn", "4e", 0.1438, 0.1113, 0.7185], ["Sn", "4e", 0.4672, 0.7438, 0.0803]], "relaxed_in": "r²SCAN", "starting_structure": "a calculated one from the Alexandria database"}, "ground_state": {"method": "r²SCAN", "program": "dft", "energy_above_hull_meV_per_atom": 154, "magnetic_order": "none"}, "notes_on_the_results": {"notes": ["The free electrons' plasma energy is 4.53 eV (5.4 at 35° from a, 4.7 along b and 3.1 at 48° from c). The plasmon is given for light polarised in the direction in which the crystal conducts best. With the transitions between bands, the lowest plasmon lies at 13.06 eV, where that polarisation's ε₁ rises through zero and ε₂, with the free electrons' part, is 0.22.", "For light polarised in the direction in which the crystal conducts best, the ε₂ of the transitions between bands is already over 1 at 0.3 eV, the lowest energy that is looked at, so no onset is given. A clear window, in which it stays under 1 just above the plasmon, is looked for only where the plasmon lies under 5 eV.", "At 633 nm, by axis, ε is −18 + 20i at 31° from a, −11 + 25i along b and 7.7 + 37i at 44° from c. Depending on the polarisation, the reflectance runs from 61 to 74%, a contrast of 14 points by the unrounded values.", "The absorption of a small sphere of it in water has no strong, clear peak between 0.5 and 5 eV, but rises to 85 μm² per μm³ by 5 eV. The sphere's plasmon needs ε₁ near −3.5 and a small ε₂.", "From 0.65 eV to 2.14 eV, ε₁ is negative for one polarisation and positive for another. But to count as hyperbolic it has to be larger in size than ε₂ in both, and no such range is 0.05 eV wide. Within that stretch it comes nearest at 1.44 eV, where ε is −37 + 31i at 36° from a and 22 + 25i at 49° from c."]}, "run_times": {"this_property": ["r²SCAN single point with independent-particle optics (10 atoms, 216 k-points, 146 bands, k·p interpolation between the k-points): 55 s on 16 vCPUs (Intel Xeon)."]}}